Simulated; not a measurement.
{"formula": "LaNiIrSnP", "space_group": "P4/nmm", "property": "optical response and colour of a metal", "method": {"name": "r²SCAN", "program": "dft", "known_error": "In our tests on 21 metals, its reflectance near 633 nm missed the measured one by 4 percentage points in the median, but by 19 to 28 in copper, TiN and AuAl₂, and in an earlier test by 38 in VN."}, "notes": ["The spectrum is that of independent particles, without local fields or spin–orbit coupling. The free electrons' damping isn't calculated, but taken as 0.1 eV. The transitions between bands are smeared by 0.1 eV, and their lifetimes, which would smooth peaks and dips, are left out.", "A reflectance is a flat surface's at normal incidence, and the colour is that of its mirror reflection in daylight. They and ε are means over polarisations. The film is free-standing and has that mean ε, and the sunlight is AM1.5G. The sphere is far smaller than the wavelength, and a value for a range is a mean over photon energy.", "r²SCAN misplaces the f levels of La, so the transitions from or to them are unreliable.", "The lowest plasmon is taken as the first energy at which ε₁ rises through zero with an ε₂ under 2, or under 5 if that zero is sharp. The strongest peak of energy loss can lie far higher. Over 8 eV ε₁ often grazes zero, so the plasmon can be many eV wide, and another zero could have counted. Its energy hasn't been tested against measurement."], "values": {"unscreened_plasma_energy_of_free_electrons_eV": 3.43, "least_unscreened_plasma_energy_over_polarisations_eV": 3.21, "polarisation_of_plasmon_and_onset": "none, as they are those of the mean ε", "lowest_plasmon_eV": 15.47, "interband_onset_eV": null, "reflectance_percent": {"450 nm": 44, "550 nm": 52, "633 nm": 54, "650 nm": 54}, "permittivity_at_633_nm": {"ε1": 5.6, "ε2": 25}, "interband_ε2": {"0.5 eV": 17, "0.75 eV": 14, "1 eV": 18, "1.25 eV": 20, "1.5 eV": 21, "2 eV": 25, "3 eV": 13, "5 eV": 9.9}, "colour_CIELAB": {"L*": 77, "a*": 0, "b*": 7, "C*": 7}, "sunlight_absorbed_by_an_opaque_piece_percent": 50, "daylight_through_a_10_nm_film_percent": 23, "width_of_hyperbolic_range_eV": 0.0, "absorption_of_a_small_sphere_in_water_um2_per_um3": {"400 to 700 nm": 13, "700 to 1350 nm": 4.0}, "mean_interband_ε2_from_800_to_2500_nm": 18}, "structure": {"origin_choice": 2, "cell": {"a": 4.134, "c": 10.506}, "sites": [["La", "2c", 0.25, 0.25, 0.2362], ["Ni", "2c", 0.25, 0.25, 0.6589], ["Ir", "2a", 0.75, 0.25, 0], ["Sn", "2b", 0.75, 0.25, 0.5], ["P", "2c", 0.25, 0.25, 0.8694]], "relaxed_in": "r²SCAN", "starting_structure": "a calculated one from the Open Quantum Materials Database"}, "ground_state": {"method": "r²SCAN", "program": "dft", "energy_above_hull_meV_per_atom": 39, "magnetic_order": "none"}, "notes_on_the_results": {"notes": ["The free electrons' plasma energy is 3.43 eV (3.5 across c and 3.2 along c). The mean ε₁ first rises through zero at 0.67 eV, but with an ε₂ of 18 that is too damped to count as a plasmon. The lowest zero that is sharp, or has little loss, is the plasmon at 15.47 eV.", "Up to 8 eV, the mean ε₂ of the transitions between bands has a local peak of 26 at 1.8 eV. It is already over 1 at 0.3 eV, the lowest energy that is looked at, so no onset is given. A clear window, in which it stays under 1 just above the plasmon, is looked for only where the plasmon lies under 5 eV.", "At 633 nm, depending on the polarisation, it reflects 57% across c and 49% along c, a contrast of 8 points.", "The absorption of a small sphere of it in water has no strong, clear peak between 0.5 and 5 eV, but rises to 47 μm² per μm³ by 5 eV. The sphere's plasmon needs ε₁ near −3.5 and a small ε₂.", "From 4.14 eV to 5.59 eV, ε₁ is negative for one polarisation and positive for another, and that is the widest of several such stretches. But to count as hyperbolic it has to be larger in size than ε₂ in both, and no such range is 0.05 eV wide. Within that stretch it comes nearest at 4.36 eV, where ε is −2.6 + 12i across c and 3.0 + 8.1i along c."]}, "run_times": {"this_property": ["r²SCAN single point with independent-particle optics (10 atoms, 324 k-points, 162-point k-mesh for the optics, 163 bands, k·p interpolation between the k-points): 97 s on 4 vCPUs (AMD EPYC)."]}}